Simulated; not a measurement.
{"step": "SiClI2* → SiI2* + Cl*", "face": "CsCl-type RuSi(110)", "about": "Part of a network of reactions for the thermal atomic layer deposition of RuSi on itself. The slab was cut from the crystal at rev-vdW-DF2's lattice (a = 2.931 Å), and is 6.3 Å thick, with its lowest 50% of atoms held and Ru and Si outermost. In rev-vdW-DF2 it had the lowest surface energy of 8 endings of 5 low-index faces that aren't polar, each in its smallest cell, at chemical potentials midway between those of the film's equilibria with its two neighbouring solids. In rev-vdW-DF2's tests of this slab with Cl, CO and an adatom, a finer k-mesh than the energies' moved an energy of adsorption by up to 0.03 eV (1.5%), a wider cell (where the site was the same) by 0.02 eV (1.1%), and more held layers by 0.04 eV (2.2%), where the percentages are of those energies' mean size. The film is taken to be this form of the crystal, though it may grow in another, or be amorphous.", "method": "Plane-wave PAW DFT in our DFT code. rev-vdW-DF2 made the structures and vibrations, from starts that learned potentials proposed, and r²SCAN+rVV10, optB88-vdW and RPBE are single points on those structures. optB88-vdW is close kin to rev-vdW-DF2, so their agreement shows little, and RPBE has no dispersion, so it binds large fragments too weakly. A star marks what is adsorbed. Each fragment is alone in its cell on a clean face, where a film that grows is crowded and rough. Energies are electronic, with no zero-point energy unless they say so. The slab is Ru32Si32, with its lowest 32 atoms held, in a cell of 0.97 nm² by 25 Å, with a dipole correction. Its k-mesh is 2×2 shifted for structures and 3×3 for energies, which are extrapolated from a Gaussian smearing of 0.2 eV. Each energy had a search for lower electronic states. rev-vdW-DF2's also tested for a magnet, and the other methods have spin only where it found one. Wavenumbers are with the slab held still, so by the reduced mass the stretch of a bond to one of its atoms is too low, by up to about half where that atom is much the lighter. Reactants and products are each at their lowest found, and apart, from runs that aren't among those timed here. Atoms count as bonded within 1.22 times the sum of their covalent radii plus 0.1 Å, and hollows of different stacking aren't told apart.", "search": "The learned potential PET-MAD began 18 scans and 40 guesses with the bonds half made, and refined the lowest, which it also tried at 24 other places. Another learned potential climbed from 32 copies of the lowest tops. DFT tried 3 of the lowest paths, and a lower one may exist. Moves between sites and conformers are taken to be faster than the step. One calculator jumped between all these structures, which is the likely cause of any warning on its trajectory's energy.", "known_errors": ["Against 15 barriers of small molecules on Ru, Rh, Ir and NiAl, derived from measurements (three are those of functionals that match molecular beams, one of them RPBE), the mean absolute error was 0.41 eV (46% of the mean size) in rev-vdW-DF2, 0.50 (55%) in r²SCAN+rVV10, 0.35 (39%) in optB88-vdW and 0.16 (18%) in RPBE. On average rev-vdW-DF2 put the 7 from the gas 0.56 eV (77%) too low, the 5 splittings on the surface 0.29 eV (31%) too low and the 3 recombinations 0.28 eV (22%) too high. In rev-vdW-DF2, 29 differences between them of over 0.2 eV (0.87 on average) were 58% off, and 86% had the right sign. So rev-vdW-DF2 missed our pass mark (0.2 eV and 25%, with differences under 50% off and 85% right in sign). RPBE met it. Trends between faces are barely tested. No measured case had a halogen, a precursor or a large ligand, or was on Mo or a silicide.", "A random 162 steps were searched again on PET-MAD alone, about three times as hard and from another seed. In rev-vdW-DF2 its top was over 0.1 eV lower (about 14% of a typical barrier) in 24, and that much higher in 11. Only 10 of the lower ones were converged saddles that lead to the products, and those were at most 0.5 eV lower.", "As a test of the program alone, VASP made r²SCAN+rVV10 single points on the same structures for 1099 steps of smaller fragments without spin. Its barriers differed from our DFT code's by a mean 0.004 eV (0.6% of their mean size), and by at most 0.03."], "outcome": "The top is a saddle that was converged on DFT's forces, with a negative curvature along its mode. DFT relaxations from its two sides gave the structures before and after it. Those could stop at 0.05 eV/Å, so either may be a shelf and no true minimum. The saddle's mode hardly changes the reacting Cl–Si distance, so it's mainly another motion, such as a turn, a slide or an approach to the slab.", "top_above_the_reactants_eV": {"rev-vdW-DF2": 1.09, "r²SCAN+rVV10": 1.13, "optB88-vdW": 1.08, "RPBE": 1.05, "range": "0.08 eV, 7% of their mean size (0.05 eV without RPBE)"}, "reaction_energy_eV": {"rev-vdW-DF2": 0.85, "r²SCAN+rVV10": 1.04, "optB88-vdW": 0.86, "RPBE": 1.1, "range": "0.25 eV, 26% of their mean size (0.19 eV without RPBE)", "signs": "agree"}, "rates": {"about": "By transition-state theory, at kT/h over the highest in free energy of the top and the two sides, with no tunnelling, diffusion or count of equivalent paths. Where two fragments meet, a constant is per site, and is to be multiplied by both coverages. The adsorbate's atoms vibrate harmonically on a rigid slab, with imaginary modes and those under 50 cm⁻¹ raised to that, which understates the entropy of what is loosely bound.", "°C": [200, 300, 400], "forward": {"rev-vdW-DF2_zero_point_change_to_the_top_eV": -0.02, "rev-vdW-DF2_prefactor_over_the_top_at_300_°C_per_s": "8.7e+12", "log10_rate_constant_per_s": {"rev-vdW-DF2": [1.5, 3.5, 5.0], "r²SCAN+rVV10": [1.0, 3.1, 4.6], "optB88-vdW": [1.6, 3.6, 5.0], "RPBE": [2.0, 3.9, 5.3], "range": [1.0, 0.8, 0.7], "range_without_RPBE": [0.6, 0.5, 0.4]}}, "backward": {"rev-vdW-DF2_zero_point_change_to_the_top_eV": 0.01, "rev-vdW-DF2_prefactor_over_the_top_at_300_°C_per_s": "1.8e+12", "log10_rate_constant_per_s": {"rev-vdW-DF2": [9.6, 10.1, 10.4], "r²SCAN+rVV10": [11.2, 11.3, 11.5], "optB88-vdW": [9.9, 10.3, 10.6], "RPBE": [12.7, 12.6, 12.5], "range": [3.1, 2.5, 2.1], "range_without_RPBE": [1.6, 1.2, 1.1]}}}, "in_rev-vdW-DF2": {"apart": {"SiClI2*": "Si to 1 Ru; I to 1 Ru (×2)", "Cl*": "Cl to 2 Ru", "SiI2*": "I to 1 Ru (×2); Si to 1 Ru"}, "along_the_path": {"before": {"eV_against_the_top_on_the_structures_mesh": -1.09, "parting_Cl1–Si2_Å": 2.08, "bonded": "Si to 1 Ru; I to 1 Ru (×2)"}, "top": {"eV_against_the_top_on_the_structures_mesh": 0.0, "parting_Cl1–Si2_Å": 4.49, "bonded": "Cl to 1 Ru; Si to 2 Ru and 1 Si; I to 1 Ru"}, "after": {"eV_against_the_top_on_the_structures_mesh": -0.01, "parting_Cl1–Si2_Å": 4.65, "bonded": "Cl to 1 Ru; Si to 2 Ru and 1 Si; I to 1 Ru"}}, "at_the_top": {"bonds_to_the_slab_Å": {"Cl1–Ru(s)": [2.4], "Si2–Ru(s)": [2.27, 2.95], "Si2–Si(s)": [2.73], "I3–Ru(s)": [2.86]}, "own_bonds_Å": {"Si2–I3": 2.56, "Si2–I4": 2.48}, "bader_charge_e": -0.27, "bader_charges_e": {"Cl1": -0.53, "Si2": 0.94, "I3": -0.29, "I4": -0.39}, "work_function_eV": {"clean": 5.14, "with_it": 5.08}, "d_band_centre_of_the_bonded_atoms_when_clean_eV": -1.33, "largest_move_of_a_slab_atom_Å": 0.14, "wavenumbers_cm-1": "7i 25 39 46 51 58 79 92 125 254 298 417", "structure_Å": "Cl1 0.00 0.00 2.33; Si2 3.06 -3.27 2.00; I3 1.04 -4.61 2.81; I4 4.72 -3.72 3.78; Ru(s) -0.24 0.07 -0.06; Si(s) 4.07 -4.79 -0.05; Ru(s) 3.08 -2.30 -0.06; Ru(s) 1.48 -4.75 -0.01"}}, "notes": ["In RPBE the top lies below the reactants or the products, so the barrier is only the rise to the higher of those."], "run_times": ["a search for a fragment's poses with the learned potential PET-MAD (68 atoms): 222 s on 16 vCPUs (AMD EPYC).", "a search for a step's saddles with the learned potential PET-MAD (68 atoms): 699 s on 16 vCPUs (AMD EPYC).", "rev-vdW-DF2 search for a saddle and its ends in our DFT code, with the learned potential PET-MAD choosing the steps, 2 runs (68 atoms): 371 to 836 s each on 16 vCPUs (AMD EPYC, Intel Xeon).", "rev-vdW-DF2 relaxation of a slab in our DFT code (64 atoms): 22 s on 16 vCPUs (AMD EPYC).", "rev-vdW-DF2 single point on a slab in our DFT code, with a search for lower electronic states, 3 runs (64 to 68 atoms): 13 to 252 s each on 16 vCPUs (AMD EPYC).", "r²SCAN+rVV10 single point on a slab in our DFT code, with a search for lower electronic states, 2 runs (64 to 68 atoms): 79 to 182 s each on 16 vCPUs (AMD EPYC, Intel Xeon).", "optB88-vdW single point on a slab in our DFT code, with a search for lower electronic states, 2 runs (64 to 68 atoms): 22 to 48 s each on 16 vCPUs (AMD EPYC).", "RPBE single point on a slab in our DFT code, with a search for lower electronic states, 2 runs (64 to 68 atoms): 19 to 34 s each on 16 vCPUs (AMD EPYC, Intel Xeon).", "searches for saddles and their ends with a learned potential, and not DFT (68 atoms): 20 s on one shared H100.", "rev-vdW-DF2 force constants of an adsorbate by finite differences in our DFT code (68 atoms): 580 s on 16 vCPUs (Intel Xeon)."]}